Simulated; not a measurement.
{"formula": "CdSn2O2BrCl", "space_group": "Cm", "property": "relaxed structure and formation energy", "method": {"name": "r²SCAN+rVV10", "program": "dft", "known_error": "On layered crystals in our tests, it missed measured formation enthalpies by 0.08 eV per atom and volumes by 1.9% on average. Its competing phases and elements may have used any of our builds. Put on one zero, their energies agreed within 0.13 meV per atom in nine of ten, but about one magnetic run in fifty ended in another state."}, "notes": ["The values with spin–orbit coupling rest on a further run, with no atom moved. All the others leave it out.", "The hull is built from a list of measured and predicted phases of these elements, in the same method. Most of those were relaxed by a learned potential and then loosely by DFT, which in a few left the potential's cell as it was.", "A label such as Sn1 counts that element's sites, in the structure's order.", "Our list of phases has no other structure of this formula, so none was compared.", "The gap of an oxide of Zn, Cd, In or tetravalent Sn in r²SCAN+rVV10 is often half the real one."], "values": {"formation_energy_eV_per_atom": -1.308, "energy_above_hull_meV_per_atom": 60, "cohesive_energy_eV_per_atom": 3.7, "band_gap_eV": 2.34, "gap_is_direct": false, "least_direct_gap_eV": 2.47, "density_g_per_cm3": 5.42, "volume_Å3_per_atom": 21.76, "magnetic_order": "none", "formation_energy_with_spin_orbit_eV_per_atom": -1.299, "band_gap_with_spin_orbit_eV": 2.32, "least_direct_gap_with_spin_orbit_eV": 2.45, "dimensions_of_bonding": 2, "is_polar": true, "nearest_neighbours_Å": {"Sn–O": 2.15, "Cd–O": 2.26, "Cd–Cl": 2.62, "Cd–Br": 2.76}, "neighbours": {"Cd": "2 O at 2.26 Å (179° apart), 2 Cl at 2.62 Å and 2 Br at 2.76 Å [CdO₂Cl₂Br₂ octahedron, angles 84 to 94°]", "Sn1": "3 O (1 at 2.17 and 2 at 2.24 Å) and 1 Br at 3.35 Å [SnO₃Br, all to one side, with angles of 76, 111 and 130°; 2 more Br at 3.53 Å]", "Sn2": "3 O (1 at 2.15 and 2 at 2.23 Å) [SnO₃, with angles of 76 and 111°]", "O1 and O2": "3 Sn at 2.15 to 2.24 Å and 1 Cd at 2.26 Å", "Br": "2 Cd at 2.76 Å (84° apart) and 1 Sn at 3.35 Å", "Cl": "2 Cd at 2.62 Å (89° apart)"}, "shortest_distances_of_other_pairs_Å": {"Sn–Sn": 3.47, "Cd–Sn": 3.62, "Cd–Cd": 3.68}, "lowest_mixture_of_other_formulas": [{"formula": "SnO2", "space_group": "P4_2/mnm", "share_of_atoms": 0.429, "formation_energy_eV_per_atom": -1.953, "structure_is_from": "the Materials Project"}, {"formula": "CdBr2", "space_group": "P6_3mc", "share_of_atoms": 0.214, "formation_energy_eV_per_atom": -1.048, "structure_is_from": "the Materials Project"}, {"formula": "CdCl2", "space_group": "R-3m", "share_of_atoms": 0.214, "formation_energy_eV_per_atom": -1.429, "structure_is_from": "the Materials Project"}, {"formula": "Sn", "share_of_atoms": 0.143}], "energy_above_that_mixture_meV_per_atom": 60}, "structure": {"cell": {"a": 12.541, "b": 3.683, "c": 8.18, "beta": 126.27}, "sites": [["Cd", "2a", 0, 0, 0], ["Sn", "2a", 0.1789, 0, 0.7738], ["Sn", "2a", 0.818, 0, 0.2153], ["O", "2a", 0.1997, 0, 0.0573], ["O", "2a", 0.7975, 0, 0.9346], ["Br", "2a", 0.4114, 0, 0.6929], ["Cl", "2a", 0.5767, 0, 0.277]], "relaxed_in": "r²SCAN+rVV10", "before_relaxation": {"source": "a calculated one from the Open Quantum Materials Database", "space_group": "Cm", "cell": {"a": 12.534, "b": 3.784, "c": 7.847, "beta": 121.94}, "sites": [["Cd", "2a", 0, 0, 0], ["Sn", "2a", 0.1895, 0, 0.7702], ["Sn", "2a", 0.8063, 0, 0.2134], ["O", "2a", 0.1967, 0, 0.0577], ["O", "2a", 0.8, 0, 0.9291], ["Br", "2a", 0.4353, 0, 0.6939], ["Cl", "2a", 0.5573, 0, 0.277]]}}, "notes_on_the_results": {"notes": ["DFT reaches this structure both by itself and after a learned potential has taken the relaxation's first steps. No distortion of lower symmetry was looked for, except any that an order of spins or orbitals brings, so the crystal may be unstable against one.", "Through its 2 O, 2 Br and 2 Cl, Cd shares edges with 2 Cd and 2 Sn, and corners with 4 Sn. Through its 3 O and 1 Br, Sn1 shares edges with 2 Cd and 2 Sn, and corners with 1 Cd and 2 Sn (Sn–O–Sn 111°). Through its 3 O, Sn2 shares edges with 2 Sn, and corners with 3 Cd and 2 Sn (Sn–O–Sn 111°).", "The strongest bonds, judged by their lengths, form layers, and the shortest contact between those is Sn–Br at 3.82 Å.", "The formation energy is relative to hcp Cd, grey Sn, O₂ molecules, solid Br₂ and Cl₂ molecules.", "No moments survive from a start with parallel spins.", "The band gap is indirect, from a point near k = (0.99, 0.27, −0.49) to a point near k = (0.9, 0, −0.57). The least direct gap lies at a point near k = (0.94, 0, −0.55). Here k is in the reciprocal axes of the conventional cell."]}, "run_times": {"relaxation_and_ground_state": ["The learned potential PET-MAD, first guess at the structure, which DFT may not use (7 atoms): 12 s on 4 vCPUs (AMD EPYC).", "r²SCAN+rVV10 single point, 3 runs (7 atoms): from 12 s (48 k-points) to 17 s (60 k-points, spin-polarised) on 4 vCPUs (Intel Xeon), summing to 46 s.", "r²SCAN+rVV10 relaxation, 3 runs (7 atoms): from 19 s (48 k-points, 5 steps) to 28 s (60 k-points, 8 steps) on 4 vCPUs (Intel Xeon), summing to 68 s.", "r²SCAN+rVV10 relaxation (7 atoms, 240 k-points, 4 steps): 14 s on 16 vCPUs (Intel Xeon).", "r²SCAN+rVV10 single point with band energies (7 atoms, 60 k-points, bands at 139 k-points): 14 s on 16 vCPUs (Intel Xeon).", "r²SCAN+rVV10 single point with band energies, 3 runs (7 atoms, 60 k-points): from 13 s (bands at 15 k-points) to 16 s (bands at 50 k-points) on 4 vCPUs (Intel Xeon), summing to 45 s.", "r²SCAN+rVV10+SOC single point with band energies (7 atoms, 48 k-points, bands at 14 k-points): 10 s on 16 vCPUs (Intel Xeon).", "Together these used 22 vCPU-minutes."]}}